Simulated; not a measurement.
{"property": "core-level binding energies and their shifts (XPS)", "surface": "α-cristobalite SiO₂(101) with 4.9 single silanols per nm²", "species": "BH3 (borane), adsorbed whole. Its B is bonded to 1 O of the surface.", "structure_from": "r²SCAN+rVV10 in our DFT code relaxed it, after a search with a learned potential. It's the lowest structure found in which the adsorbate stays whole, and its reactions, which may lead lower, weren't searched for. In that functional it lies at -0.93 eV from the clean slab and the free adsorbate.", "series": ["Core levels after adsorption of compounds of B on α-cristobalite SiO₂(101) with 4.9 single silanols per nm², changing the ligands", "Core levels after adsorption of the compounds MH3 on α-cristobalite SiO₂(101) with 4.9 single silanols per nm², changing the central atom M", "Core levels after adsorption of BH3 on hydroxylated crystalline oxides, changing the oxide", "Core levels after adsorption of BH3 on hydroxylated SiO₂, changing its form and face", "Core levels after adsorption of BH3 on the metals, nitrides and oxides that meet in selective deposition, changing the surface"], "slab": "The slab was cut from the bulk crystal, with two sheets of tetrahedra. Its lowest layers are held at the bulk's places, and their cut bonds are capped with H. Its top was annealed with the learned potential PET-MAD-S 1.6, and r²SCAN+rVV10 then chose among several forms. Here its cell has 64 O, 32 Si, 19 H and B in all, on 1.63 nm², which makes 0.61 of the added species per nm².", "definition": "A binding energy is the energy that takes one electron out of that atom's core shell, with the other electrons relaxed and the nuclei held, as in the main line of an X-ray photoelectron spectrum (XPS). It counts from the clean face's vacuum level, with the substrate's own lines held where they are on the clean face, as spectra are aligned in practice. A measured spectrum counts from the sample's Fermi level, and so lies several eV lower, so it's the distances between the lines here, the substrate's included, that compare with one. A shift is this line less the other, so that a positive one is a higher binding energy. Its initial-state part is the change in the depth of the shell's Kohn–Sham level without a hole, and its final-state part is the rest, which is negative where the hole is better screened. Satellites, multiplets and vibrations are left out.", "method": "Plane-wave PAW DFT in VASP 6.6.1, in r²SCAN, HSE06 and PBEsol, all on that one structure, with a cutoff of 450 eV, real-space projectors, Gaussian smearing of 0.05 eV, the Γ point, and the Coulomb kernel cut off across the vacuum. The PAW files are O, Si_GW, H and B. Each energy is the difference of two self-consistent total energies, with and without the hole (ΔSCF). The hole is spherical and has no spin, and the rest of the core is frozen. The runs have no spin. The electron leaves the slab. Our own classical correction turns the thin slab, with a hole in every cell, into a thick solid with one hole. It treats the hole as a charge in a layered dielectric (after Komsa and Pasquarello, Phys. Rev. Lett. 110, 095505, 2013), whose permittivity is the slab's own answer to a field in r²SCAN. With a hole the bands' fillings are held, with few or no empty bands, so VASP's warnings of too few bands and of their order are expected. The energy is minimised until a step gains under 3 meV, or for at most 16 steps (twice, if those still gain over 30), in PBEsol from the ground state's orbitals, and then in each other functional from the last one's. That aims at the state which grows out of the ground state, though where the hole pulls an empty level down, electrons can drift into it. Charges are Bader's, from critic2, and count the hole's own. They're only a rough guide to a shift, since a hole makes its atom's basin swell, and the border between two atoms of one element moves easily. So a species' gain of Bader electrons overstates what the hole draws from the slab, most of all where its atom is bonded to the surface. A bond here is a distance within about 0.4 Å of the sum of two covalent radii.", "scale": "The calculation gives only differences, so each functional is made to match one measured line of each element, which no shift depends on: B 1s at 199.98 eV in BCl3 gas (as given by Beach, 1985); O 1s at 539.9 eV in H2O gas (as given by Ozaki et al., 2016); Si 2p3/2 at 107.1 eV in SiH4 gas (our estimate from the 107.3 eV that Ozaki et al., 2016 give for Si 2p, which we take for the doublet's centre).", "known_errors": "Our lab check was on OH, water and small molecules on oxides, half of them on TiO₂. r²SCAN missed 14 measured shifts between two lines of one element in one sample by 0.30 eV on average, or 11% of their mean size (HSE06 by 0.31 eV and PBEsol by 0.29 eV), and by 1.1 at most, and had the right sign in 14 of the 14 of 0.2 eV or more. It missed 4 distances between lines of unlike elements by 0.34 eV on average, or 0.16% (HSE06 by 0.26 eV and PBEsol by 0.53 eV), and by 0.5 at most. That met our own marks. It had no case like this one, with such a species on this sort of substrate, so these values' errors may be larger. On the molecules by which we chose the PAW files, r²SCAN's shifts differed on average from those of all-electron PySCF, whose whole core relaxes, by 0.10 eV for B (3%; 5 molecules; 0.12 eV in the final-state part alone), 0.03 eV for O (2%; 8 molecules; 0.05 eV in the final-state part alone) and 0.18 eV for Si (7%; 6 molecules; 0.11 eV in the final-state part alone). In tests on a few insulators and semiconductors, a line moved by 0.03 eV on average and 0.16 at most with the holes twice as far apart, at the same coverage (21 holes, in PBEsol); by 0.03 eV on average and 0.10 at most with a thicker slab (9 holes, in PBEsol); by 0.01 eV on average and 0.08 at most with a finer k-mesh (15 holes, in PBEsol); by 0.03 eV on average and 0.13 at most with a cutoff of 600 eV and exact projectors (9 holes, in r²SCAN). Between our thin slabs of one compound, the distance of the substrate's own lines from each other varies by up to about 0.4 eV (0.7 in SrTiO₃). No shift of a surface species from a free molecule was checked against measurements, and such a one also has the error of the face's vacuum level. The lines are for this coverage, and include the field of the species in the other cells. In three PBEsol tests outside metals, a quarter of the coverage moved a line by 0.14 to 0.37 eV, or 14 to 27% of the species' change to the vacuum level. A line also depends on its structure: bonds 0.02 Å shorter moved one molecule's Hf 4f by 0.22 eV.", "substrate": {"about": "Its own lines are of a hole on one atom near the clean slab's middle, which is only 4 Å under its outermost atoms, moved by their initial-state shifts to the mean of that element's atoms there.", "binding_energy_eV": {"Si 2p3/2": {"r²SCAN": 108.64, "HSE06": 108.69, "PBEsol": 108.4}, "O 1s": {"r²SCAN": 537.97, "HSE06": 537.95, "PBEsol": 537.94}}, "electronic_permittivity_in_the_slab's_middle_in_r²SCAN": 2.2, "change_of_the_vacuum_level_from_the_clean_face's_in_r²SCAN_eV": 0.32}, "lines": [{"line": "B 1s", "atom": "B1", "which_is": "B in BH3, bonded to 3 H, and to O of the surface", "atoms_like_it_with_itself": 1, "bond_lengths_ang": {"H": [1.2, 1.21, 1.22], "surface O": [1.65]}, "height_over_the_clean_face's_outermost_heavy_atom_ang": 1.3, "binding_energy_eV": {"r²SCAN": 194.9, "HSE06": 194.76, "PBEsol": 195.07}, "shifts": [{"from": "free BH3's B bonded to 3 H", "eV": {"r²SCAN": -2.94, "HSE06": -2.92, "PBEsol": -3.12}, "initial-state_part_in_r²SCAN_eV": -0.97, "final-state_part_in_r²SCAN_eV": -1.97}], "in_r²SCAN": {"bader_charge_without_and_with_the_hole_e": [1.88, 0.26], "species'_gain_of_bader_electrons_with_the_hole": 0.33, "correction_for_the_hole's_images_already_included_eV": 2.18}}, {"line": "O 1s", "atom": "O2", "which_is": "surface O bonded to H and Si, and to B of the species", "atoms_like_it_with_itself": 1, "bond_lengths_ang": {"H": [0.97], "Si": [1.67], "species B": [1.65]}, "hydrogen_bonds": ["donated to O, 2.16 Å from the H"], "height_over_the_clean_face's_outermost_heavy_atom_ang": 0.0, "binding_energy_eV": {"r²SCAN": 539.86, "HSE06": 539.86, "PBEsol": 539.83}, "shifts": [{"from": "the substrate's own line", "eV": {"r²SCAN": 1.89, "HSE06": 1.91, "PBEsol": 1.89}, "initial-state_part_in_r²SCAN_eV": 1.56, "final-state_part_in_r²SCAN_eV": 0.33}], "in_r²SCAN": {"bader_charge_without_and_with_the_hole_e": [-1.51, -0.95], "correction_for_the_hole's_images_already_included_eV": 2.05}}], "agreement_of_the_functionals": {"shifts_whose_sign_they_agree_on": 2, "shifts_whose_sign_they_disagree_on": 0, "their_mean_span": "0.11 eV, or 5% of the shifts' mean size"}, "clean_face's_top_atoms'_binding_energies_in_r²SCAN_eV": ["O bonded to H and Si, 0.3 Å deep: 538.52", "O bonded to 2 Si, 1.3 Å deep: 538.13", "O bonded to 2 Si, 1.9 Å deep: 538.04", "O bonded to 2 Si, 2.9 Å deep: 537.98"], "structure": {"about": "In Å, with z along the outward normal. The atoms with lines are numbered, and the rest of the species and the slab's nearest atoms follow.", "cell_ang": [[12.857, 0.0, 0.0], [-2.052, 12.692, 0.0], [0.0, 0.0, 21.0]], "atoms": ["B1 0.00 0.00 0.00", "O2 0.87 -0.47 -1.32", "H -0.42 1.09 -0.31", "H -0.85 -0.87 0.10", "H 0.77 0.00 0.92", "H 1.00 -1.44 -1.36", "H -2.03 -0.63 -0.98", "Si 1.09 0.38 -2.74", "H -2.38 2.26 -0.86", "O 1.29 -0.76 -3.85", "O -2.79 -0.54 -1.60", "O -0.25 1.21 -3.04", "O 2.35 1.37 -2.61", "O 1.21 -3.56 -1.66", "O -2.97 2.92 -1.21", "H 2.08 -3.67 -1.25", "O 3.47 -1.93 -3.05", "Si 2.33 -1.96 -4.19"]}, "run_times": ["the ground state of a slab in VASP, in PBEsol and then r²SCAN and then HSE06, with its answer to a field (116 atoms): 1,431 s on 16 vCPUs (AMD EPYC).", "a core hole of a slab in VASP, in PBEsol and then r²SCAN and then HSE06, 2 runs (116 atoms): 516 to 925 s each on 16 vCPUs (AMD EPYC)."]}